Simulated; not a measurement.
{"formula": "Hf2FePdSb2", "space_group": "I-42d", "property": "Mössbauer parameters", "of": {"nucleus": "57Fe"}, "method": {"name": "r²SCAN", "program": "dft", "known_error": "In our tests its isomer shifts missed 37 measured ones by 0.07 mm/s on average, and its splittings were typically a quarter off, but far more in FeSi, FeP and FeSe and where d orbitals are nearly degenerate."}, "notes": ["The parameters are for atoms at rest. Velocities are for the γ ray of 14.41 keV. The splitting has the sign of eQVzz, for the excited level's tabulated quadrupole moment Q of +160 mb (Stone, IAEA, INDC(NDS)-0833, 2021).", "The isomer shift is against α-iron, at room temperature, from the density at the nucleus by a straight line that is fitted to the measured shifts of 37 sites.", "Spin–orbit coupling is left out, which can move the gradients at and beside Hf and Sb. In our tests it moved some heavy elements' by next to nothing, and Bi's in Bi₂Se₃ by over half."], "caution": "The crystal's structure or ground state is in some doubt; see the notes after the results.", "values": {"sites": {"Fe": {"isomer_shift_mm_per_s": 0.17, "quadrupole_splitting_mm_per_s": 0.07, "Vzz_1e21_V_per_m2": 0.4, "asymmetry": 0, "Vzz_axis": "along c"}}}, "structure": {"cell": {"a": 6.207, "c": 12.28}, "sites": [["Hf", "8d", 0.2379, 0.25, 0.125], ["Fe", "4a", 0, 0, 0], ["Pd", "4b", 0, 0, 0.5], ["Sb", "8d", 0.7655, 0.25, 0.125]], "relaxed_in": "r²SCAN", "starting_structure": "a calculated one from the Open Quantum Materials Database"}, "ground_state": {"method": "r²SCAN", "program": "dft", "energy_above_hull_meV_per_atom": 0, "magnetic_order": "none"}, "notes_on_the_results": {"notes": ["By Löwdin's projections, Fe's d orbitals hold 7.17 electrons, and dxy + dx²−y² − (dxz + dyz)/2 − dz² is +0.02, with z along the axis of Vzz. These counts move charge from anions to cations, so they compare only between sites with like neighbours, and to about 0.03 electron. A positive imbalance makes Vzz more positive, but uneven p orbitals, which aren't counted, often outweigh it.", "The remaining notes are on the crystal's structure and ground state.", "Without spin–orbit coupling, a narrow gap in r²SCAN of a compound of Sb, Te, Hg or Tl can be too wide as well as too narrow."]}, "run_times": {"this_property": ["r²SCAN single point with electric field gradients (12 atoms, 144 k-points): 28 s on 4 vCPUs (AMD EPYC).", "r²SCAN single point (12 atoms, 144 k-points): 79 s on 4 vCPUs (AMD EPYC).", "Together these used 7.1 vCPU-minutes."]}}